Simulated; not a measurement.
{"formula": "Ni2FeGa", "space_group": "P4/mmm", "property": "magnetic ground state among collinear orders", "method": {"name": "r²SCAN", "program": "dft", "known_error": "On metals of V to Ni other than oxides and halides in our tests, it told rightly whether a magnet has a net moment or is an antiferromagnet in 82 of 96, made strong magnets' net moments 14% too large on average, and gave moments to 13 of 22 that have no magnetic order. Its competing phases and elements may have used any of our builds. Put on one zero, their energies agreed within 0.13 meV per atom in nine of ten, but about one magnetic run in fifty ended in another state."}, "notes": ["The moments are spins alone, and a site's is that within a sphere whose radius is about 0.4 of its atom's shortest bond.", "Moments that are too large can reverse the polarisation's sign, as they do in iron.", "r²SCAN puts the magnetic metals Cr, Fe and Co too low in energy beside many of their compounds, so one that has been made can seem unstable, most of all where that element is among its competing phases.", "In our tests r²SCAN made most magnetic metals' net moments too large, a few by over half. A weak moment can be several times too large, and even a large one may not be real."], "caution": "Some of these results are doubtful; see the notes after them.", "structure": {"cell": {"a": 3.698, "c": 3.412}, "sites": [["Ni", "2e", 0, 0.5, 0.5], ["Fe", "1a", 0, 0, 0], ["Ga", "1c", 0.5, 0.5, 0]], "relaxed_in": "r²SCAN", "starting_structure": "a calculated one from the Open Quantum Materials Database"}, "values": {"magnetic_order": "ferromagnetic", "kind_of_order_is_decided_in_this_method": true, "net_moment_μB_per_formula_unit": 3.91, "magnetisation_T": 0.98, "site_moments_μB": {"Ni": 0.61, "Fe": 2.96, "Ga": -0.05}, "spin_polarisation_at_fermi_level_percent": -9, "list_of_orders": [{"order": "parallel spins", "energy_meV_per_magnetic_atom": 0}, {"order": "spins opposed in none of the Fe–Fe pairs at 3.42 Å and 1/4 at 3.69 Å", "energy_meV_per_magnetic_atom": 15.4}, {"order": "spins opposed in none of the Fe–Fe pairs at 3.42 Å and half at 3.69 Å", "energy_meV_per_magnetic_atom": 24}, {"order": "spins opposed in all of the Fe–Fe pairs at 3.42 Å and none at 3.69 Å", "energy_meV_per_magnetic_atom": 40}]}, "measured": ["Measured on Ni2FeGa (orthorhombic martensite): saturation moment per atom 0.792 μB (5 K)."], "ground_state": {"method": "r²SCAN", "program": "dft", "energy_above_hull_meV_per_atom": 50}, "notes_on_the_results": {"notes": ["By their coarse meshes of k-points, the list's energies can be several meV off.", "The polarisation is averaged over about 0.1 eV, and is negative since it favours the minority spin.", "Another structure of this formula, one built by analogy with a form of Ni₂MnGa, in space group I4/mmm, lies 25 meV per atom below the crystal.", "This is the lowest state found from nine collinear starts. The list's distances and energies, per Ni or Fe atom, are from rougher runs with fewer k-points, on the structure relaxed from parallel spins. With the two compared states relaxed and with the full k-points, the best other state (spins opposed in none of the pairs at 3.42 Å and half at 3.69 Å) lies 13.2 meV per Ni or Fe atom higher. The list leaves out further states, from +44 up.", "The best other state, which lay at +24 meV per Ni or Fe atom in the rougher runs, has relaxed into a structure that differs from the ground state's by a strain of up to 4.4%. A start with parallel spins that is relaxed from there reaches no clearly lower form."]}}